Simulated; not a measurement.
{"material": "amorphous Si₈₀P₂₀ oxide", "family": "silicate glasses and oxynitrides", "design": {"base": "Si", "second": "P", "second_percent": 20, "third": null, "third_percent": 0, "fourth": null, "fourth_percent": 0, "nitrogen": 0}, "nominal_atomic_percent": {"O": 67.74, "P": 6.45, "Si": 25.81}, "method": "One cell of this glass, which learned potentials quenched from the melt and DFT then relaxed. One cell's values scatter about the glass's. Springs kept the hot anions from pairing. So fast a quench leaves more disorder than a real glass has, and the composition may really crystallise or unmix. VASP then calculated the cells in r²SCAN+rVV10 at one k-point, without spin. A cell counts as relaxed if no force is over 0.15 eV/Å. A learned potential proposes how the ions follow a strain or a field, and directions in which it slides are pinned. That can leave one cell's modulus a fifth too high. The moduli are Voigt's averages, an upper bound. Neighbours are counted within 1.32 times the cation's usual distance to its three nearest anions, and their means are over the cations. The mean bond length averages each kind of bond's median. The formation energy is from the elements' crystals and molecules, whose runs had their own cutoff and k-meshes, with no correction. The electrons' responses are plain r²SCAN's. The spectrum is of independent electrons on a finer mesh, with the empty bands raised by HSE06's shift. Tauc's line is fitted where α is 30,000 to 200,000 per cm, and no gap is given where it ends well below the cells' lowest transitions. The index is at 633 nm, from ε∞ in a finite field, with that spectrum's dispersion.", "check_against_measurements": {"summary": "Against measurements on dense films and bulk glasses of oxides and oxynitrides, this method's mean error, and its root-mean-square error in a change, were: density 1% low and 5% (45 cases); Young's modulus 18% low and 21% (29 cases); index 1% high and 3% (34 cases); dielectric constant κ 3% low and 37% (76 cases); Tauc gap 13% low and 23% (31 cases, and 1 with no value). Over amorphous materials of all sorts, they were 1% high and 2% for 50 bond lengths, and 1% high and 13% for 53 coordination numbers. No formation energy or thermal conductivity was compared.", "properties": {"density": {"bar": "met", "least_change_taken_as_resolved": "12%"}, "Young's modulus": {"bar": "missed, with an error in a change of 21% (23% among films), against a bar of 11% and 64% for predicting no change", "least_change_taken_as_resolved": "26%"}, "refractive index": {"bar": "missed, with an error in a change of 4.1% among films, against a bar of 3.5% and 19% for predicting no change", "least_change_taken_as_resolved": "7%"}, "dielectric constant κ": {"bar": "missed, with an error in a change of 37% (45% among films), against a bar of 15% and 90% for predicting no change", "least_change_taken_as_resolved": "57%"}, "Tauc gap": {"bar": "missed, with an error in a change of 23%, against a bar of 9% and 39% for predicting no change", "least_change_taken_as_resolved": "26%"}, "mean bond length": {"bar": "missed, with an error in a change of 2.7% among films, against a bar of 2% and 22% for predicting no change", "least_change_taken_as_resolved": "4%"}, "mean coordination number": {"bar": "missed, with an error in a change of 13% (15% among films), against a bar of 10% and 69% for predicting no change", "least_change_taken_as_resolved": "17%"}}}, "atoms_in_the_cell": {"O": 67, "P": 6, "Si": 26}, "density_g_per_cm3": 2.234, "youngs_modulus_gpa": 50.732, "mean_coordination": 4.062, "mean_bond_length_angstrom": 1.613, "formation_energy_ev_per_atom": -2.778, "static_dielectric_constant": 3.893, "refractive_index": 1.466, "tauc_gap_ev": 7.842, "bulk_modulus_gpa": 29.787, "shear_modulus_gpa": 20.858, "electronic_dielectric_constant": 2.126, "hse06_gap_between_levels_at_gamma_ev": 6.407, "failures": [], "structure_from_the_learned_potential": {"cubic_cell_side_angstrom": 11.403, "positions_angstrom": {"O": [[3.555, 4.721, 10.908], [7.733, 4.898, 7.581], [7.08, 10.556, 0.307], [7.647, 11.041, 4.573], [5.22, 0.094, 7.744], [0.87, 5.663, 1.452], [6.576, 2.045, 4.995], [2.928, 9.465, 5.687], [8.914, 4.001, 0.674], [5.367, 6.648, 0.21], [2.132, 7.389, 7.08], [1.539, 1.791, 7.845], [3.494, 9.394, 8.129], [0.878, 9.712, 7.317], [1.18, 5.675, 9.09], [4.221, 6.68, 9.292], [2.943, 4.455, 2.423], [0.053, 2.91, 5.976], [1.172, 8.247, 1.645], [7.724, 5.83, 10.625], [2.457, 1.963, 3.003], [6.893, 9.153, 2.96], [1.152, 5.102, 6.323], [5.078, 9.885, 4.579], [2.416, 3.097, 5.283], [1.811, 2.469, 10.399], [3.207, 8.777, 3.331], [6.684, 2.696, 0.699], [3.632, 5.008, 7.458], [4.933, 2.918, 3.062], [10.235, 5.098, 9.979], [9.051, 2.011, 4.803], [7.927, 3.197, 2.856], [6.886, 5.086, 1.577], [7.79, 0.65, 6.885], [1.427, 0.755, 5.404], [3.731, 2.515, 0.762], [1.996, 6.599, 3.597], [9.694, 9.722, 8.129], [0.75, 4.427, 3.994], [2.922, 11.119, 3.807], [11.041, 6.832, 7.786], [10.123, 7.047, 4.831], [7.605, 6.296, 5.492], [6.43, 2.476, 7.977], [10.802, 0.424, 6.971], [8.218, 6.678, 3.146], [9.281, 4.514, 4.445], [4.168, 1.375, 5.053], [5.744, 0.404, 3.065], [10.168, 9.632, 5.584], [7.685, 7.703, 1.01], [0.596, 8.785, 4.087], [7.547, 9.249, 9.57], [9.488, 8.882, 3.039], [10.454, 2.809, 2.884], [0.28, 7.263, 10.778], [9.626, 7.551, 9.669], [2.986, 0.149, 9.292], [8.021, 7.678, 7.605], [5.264, 10.169, 9.957], [7.179, 0.307, 9.429], [2.818, 7.089, 0.144], [5.682, 6.522, 7.303], [3.914, 2.538, 9.359], [5.654, 4.708, 9.025], [8.1, 3.489, 9.662]], "P": [[1.142, 3.892, 5.401], [9.293, 3.119, 3.691], [3.547, 9.874, 4.36], [6.808, 10.428, 10.29], [4.702, 5.668, 8.196], [7.533, 3.662, 1.372]], "Si": [[8.841, 6.098, 4.499], [8.836, 4.634, 10.545], [2.302, 8.974, 7.125], [8.104, 8.167, 2.504], [6.398, 10.472, 3.706], [6.63, 0.886, 8.005], [8.789, 8.524, 8.762], [3.512, 2.955, 2.282], [3.287, 3.159, 10.76], [4.242, 10.672, 8.776], [1.141, 6.19, 7.576], [6.982, 3.851, 8.571], [2.637, 1.349, 4.498], [2.504, 1.691, 9.126], [3.99, 6.261, 10.863], [1.705, 8.112, 3.144], [10.742, 10.182, 7.005], [7.3, 6.367, 7.055], [7.812, 1.073, 5.331], [1.61, 5.235, 2.829], [5.36, 1.701, 4.011], [10.413, 8.597, 4.369], [6.918, 6.361, 0.509], [1.257, 7.019, 0.572], [10.974, 6.504, 9.48], [0.59, 1.441, 6.594]]}}, "structure_relaxed_by_dft": {"cubic_cell_side_angstrom": 11.39, "positions_angstrom": {"O": [[3.539, 4.724, 10.895], [7.716, 4.896, 7.57], [7.057, 10.544, 0.321], [7.641, 11.027, 4.574], [5.215, 0.078, 7.733], [0.852, 5.663, 1.452], [6.583, 2.049, 4.999], [2.94, 9.484, 5.69], [8.905, 3.989, 0.67], [5.361, 6.64, 0.202], [2.126, 7.386, 7.041], [1.53, 1.787, 7.839], [3.478, 9.374, 8.132], [0.871, 9.709, 7.304], [1.194, 5.676, 9.076], [4.212, 6.675, 9.274], [2.937, 4.455, 2.407], [0.053, 2.911, 5.96], [1.16, 8.242, 1.649], [7.714, 5.807, 10.605], [2.461, 1.966, 2.998], [6.898, 9.14, 2.952], [1.154, 5.091, 6.309], [5.075, 9.873, 4.56], [2.421, 3.097, 5.282], [1.804, 2.465, 10.404], [3.204, 8.763, 3.34], [6.681, 2.677, 0.715], [3.602, 5.009, 7.453], [4.931, 2.932, 3.077], [10.228, 5.077, 9.953], [9.052, 2.008, 4.792], [7.933, 3.2, 2.854], [6.881, 5.073, 1.571], [7.794, 0.646, 6.888], [1.43, 0.757, 5.4], [3.75, 2.519, 0.758], [1.986, 6.59, 3.594], [9.678, 9.712, 8.13], [0.749, 4.417, 3.99], [2.93, 11.108, 3.797], [11.026, 6.815, 7.766], [10.124, 7.034, 4.824], [7.6, 6.296, 5.479], [6.412, 2.466, 7.962], [10.774, 0.43, 6.955], [8.225, 6.66, 3.13], [9.278, 4.502, 4.447], [4.17, 1.371, 5.059], [5.748, 0.417, 3.063], [10.141, 9.622, 5.582], [7.689, 7.686, 0.999], [0.607, 8.783, 4.104], [7.536, 9.24, 9.579], [9.493, 8.867, 3.031], [10.456, 2.813, 2.88], [0.27, 7.256, 10.761], [9.604, 7.526, 9.651], [2.987, 0.154, 9.286], [7.982, 7.679, 7.606], [5.257, 10.147, 9.952], [7.161, 0.3, 9.429], [2.808, 7.093, 0.145], [5.657, 6.5, 7.279], [3.902, 2.546, 9.342], [5.633, 4.701, 9.004], [8.084, 3.472, 9.643]], "P": [[1.147, 3.887, 5.393], [9.296, 3.115, 3.686], [3.548, 9.866, 4.355], [6.793, 10.413, 10.293], [4.682, 5.66, 8.18], [7.529, 3.65, 1.374]], "Si": [[8.84, 6.087, 4.491], [8.831, 4.612, 10.525], [2.296, 8.971, 7.109], [8.106, 8.153, 2.495], [6.398, 10.462, 3.692], [6.622, 0.876, 7.999], [8.768, 8.516, 8.76], [3.52, 2.957, 2.278], [3.282, 3.16, 10.75], [4.235, 10.649, 8.772], [1.149, 6.182, 7.556], [6.964, 3.842, 8.553], [2.641, 1.343, 4.491], [2.491, 1.69, 9.123], [3.978, 6.263, 10.849], [1.702, 8.107, 3.146], [10.718, 10.174, 7.0], [7.279, 6.366, 7.039], [7.816, 1.069, 5.33], [1.603, 5.226, 2.823], [5.363, 1.709, 4.017], [10.407, 8.59, 4.37], [6.911, 6.349, 0.502], [1.245, 7.018, 0.573], [10.963, 6.491, 9.46], [0.58, 1.442, 6.586]]}}, "run_times": ["melt and quench on the learned potential PET-MAD-S 1.6, 4 runs (96 to 103 atoms): 3,487 to 7,822 s each on 4 vCPUs (AMD EPYC, Intel Xeon).", "r²SCAN+rVV10 relaxation in VASP, 6 runs (96 to 103 atoms): 366 to 611 s each on 16 vCPUs (AMD EPYC, Intel Xeon).", "r²SCAN response to a field in VASP, 4 runs (96 to 99 atoms): 1,470 to 1,872 s each on 16 vCPUs (AMD EPYC).", "r²SCAN response to a field in VASP (again, by damped steps, as the Born charges had missed their sum rule), 2 runs (96 to 99 atoms): 2,274 to 2,673 s each on 16 vCPUs (AMD EPYC).", "r²SCAN+rVV10 force constants in VASP, 4 runs (96 to 99 atoms): 556 to 761 s each on 16 vCPUs (AMD EPYC, Intel Xeon).", "r²SCAN+rVV10 elastic constants in VASP, 6 runs (96 to 103 atoms): 757 to 1,078 s each on 16 vCPUs (AMD EPYC, Intel Xeon).", "HSE06 levels in VASP, 4 runs (96 to 99 atoms): 127 to 220 s each on 16 vCPUs (AMD EPYC, Intel Xeon).", "r²SCAN optical spectrum in VASP, 4 runs (96 to 99 atoms): 426 to 632 s each on 16 vCPUs (AMD EPYC, Intel Xeon).", "melt and quench on the learned potential PET-MAD-S 1.6 (with VASP's single points, to correct its pressure), 2 runs (96 atoms): 4,314 to 6,016 s each on 4 vCPUs (AMD EPYC)."]}